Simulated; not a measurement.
{"formula": "CuMo2SbO8", "space_group": "C2/c", "property": "orbital make-up of the electronic states", "method": {"name": "r²SCAN, with Löwdin's projections of the states", "program": "our DFT code", "known_error": "In our tests on 61 crystals, our DFT code and VASP agreed within 0.05 eV on a centre and 1 point on a share nine times in ten, but another choice of orbitals often changes a share by 10 to 60% of itself, and typically moves a centre by 0.1 eV, or by 0.3 for an early metal's d and 0.7 for a metal's p."}, "notes": ["Our DFT code projects the states on free atoms' orbitals, made orthogonal by Löwdin's method, and our own script averages over energy, so counts and shares are approximate.", "A shell's centre is the mean energy of the middle 80% of its filled states, over all its element's atoms, and its marks are the means around their 10% and 90% points. Its count includes its share of the bonds, so a formally empty shell has one too.", "What a shell has below the lowest energy that is counted, as in the 2s bands of N, O and F, is left out, so its count can be short.", "Energies are from the valence-band top, and states are counted down to −12 eV, or −17 for Sb 5s. A shell may have gaps between its marks, so its centre is a mean and needn't be a level. Weight in a distant band can pull a mark far out, and the centre too.", "The shares of the highest filled and the lowest empty state are means over any states that are degenerate with them. Those within 0.3 eV can differ, since a flatter band nearby can outweigh that state.", "The rest of the states lies in shells that aren't named, such as most elements' outer s, or in no orbital, as between the atoms. Most metals' empty p shells aren't projected on, so their neighbours' counts and shares take in part of that weight.", "These states are calculated without spin–orbit coupling, which would split Sb 5p.", "The remaining notes are on the crystal's structure and ground state.", "r²SCAN binds monovalent Cu in oxides too weakly against divalent Cu and the metal, by about 0.1 eV for each Cu atom in our test against measurement. So it makes Cu₂O unstable against CuO and Cu, though the real one is stable.", "r²SCAN puts Cu's and Ag's filled d levels too high, so such a compound's gap is typically 0.8 to 1.5 eV too narrow, and can close."], "structure": {"cell": {"a": 21.811, "b": 4.907, "c": 5.561, "beta": 100.56}, "sites": [["Cu", "4c", 0.25, 0.25, 0], ["Mo", "8f", 0.1379, 0.2425, 0.2758], ["Sb", "4e", 0, 0.6915, 0.25], ["O", "8f", 0.0525, 0.4108, 0.1179], ["O", "8f", 0.1049, 0.0365, 0.4834], ["O", "8f", 0.1613, 0.4583, 0.9512], ["O", "8f", 0.2112, 0.0823, 0.2802]], "relaxed_in": "r²SCAN", "starting_structure": "a measured one from the Crystallography Open Database"}, "values": {"filled_shells": {"Cu 3d": {"electrons_per_atom": 9.5, "centre_eV": -1.02, "lower_mark_eV": -3.4, "upper_mark_eV": -0.2}, "Mo 4d": {"electrons_per_atom": 3.4, "centre_eV": -6.02, "lower_mark_eV": -7.7, "upper_mark_eV": -2.3}, "Sb 5s": {"electrons_per_atom": 1.6, "centre_eV": -7.14, "lower_mark_eV": -10.4, "upper_mark_eV": -1.8}, "Sb 5p": {"electrons_per_atom": 1.4, "centre_eV": -4.79, "lower_mark_eV": -7.3, "upper_mark_eV": -1.7}, "O 2p": {"electrons_per_atom": 4.8, "centre_eV": -4.71, "lower_mark_eV": -7.3, "upper_mark_eV": -2.7}}, "shares_within_0.3_eV_of_the_valence_band_top_percent": {"Cu 3d": 67, "O 2p": 17, "Mo 4d": 11, "the rest": 4}, "shares_within_0.3_eV_of_the_conduction_band_bottom_percent": {"Mo 4d": 65, "O 2p": 27, "Sb 5p": 1, "Cu 3d": 1, "the rest": 5}, "shares_of_the_highest_filled_state_percent": {"Cu 3d": 67, "O 2p": 22, "Mo 4d": 6, "Sb 5s": 1, "the rest": 3}, "shares_of_the_lowest_empty_state_percent": {"Mo 4d": 68, "O 2p": 24, "Sb 5p": 1, "Cu 3d": 1, "the rest": 5}}, "ground_state": {"method": "r²SCAN", "program": "our DFT code", "energy_above_hull_meV_per_atom": 4, "magnetic_order": "none"}, "run_times": {"this_property": ["Our DFT code, r²SCAN single point with density of states (24 atoms, 6×6×6 k-mesh, 1,440-point k-mesh for the density of states): 81 s on 16 vCPUs (AMD EPYC)."]}}